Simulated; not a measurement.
{"formula": "RbAcCoO4", "space_group": "P2_1/m", "property": "effective masses", "method": {"name": "r²SCAN+U without spin–orbit coupling or phonons, as the bare bands' conductivity masses, averaged over each edge's carriers at 300 K", "program": "The DFT code and BoltzTraP2 26.3.1"}, "notes": ["A carrier's mass is the harmonic mean over directions.", "The distance to the next band is the least at one k-point, among the states within 0.1 eV of the edge.", "The masses are averaged over magnetic domains.", "The moments are held in their order, which a real crystal may have lost at 300 K. Another order, even of nearly the same energy, can halve or double a heavy mass.", "Values are capped at 50 mₑ. A heavier mass is only rough, and the interpolation's noise can make it far too light.", "These masses can depend strongly on the U, and with the same U two codes differed by a quarter in one of our tests. Real carriers in such a crystal may hop as small polarons, which are left out.", "The remaining notes are on the crystal's structure and ground state.", "In our tests on oxides, the gap in r²SCAN with a U missed measured ones by 0.5 eV on average, and was about as often too wide as too narrow.", "r²SCAN+U can choose the wrong magnetic order, or give one to a crystal that really has none."], "caution": "Some of these results are doubtful; see the notes after them.", "values": {"electron_mass_mₑ": "over 50", "electron_masses_by_direction_mₑ": {"along a": 31, "along b": "over 50", "normal to the ab plane": "over 50"}, "electron_density_of_states_mass_mₑ": 23, "effective_density_of_conduction_states_at_300_K_per_cm3": 2.7e+21, "distance_to_the_next_conduction_band_of_its_spin_eV": 0.0, "hole_mass_mₑ": 47, "hole_masses_by_direction_mₑ": {"along a": 29, "along b": 49, "normal to the ab plane": "over 50"}, "hole_density_of_states_mass_mₑ": 25, "effective_density_of_valence_states_at_300_K_per_cm3": 3.1e+21, "distance_to_the_next_valence_band_of_its_spin_eV": 0.01}, "structure": {"cell": {"a": 6.177, "b": 5.762, "c": 7.77, "beta": 104.97}, "sites": [["Rb", "2e", 0.2154, 0.25, 0.4293], ["Co", "2e", 0.7302, 0.25, 0.8208], ["Ac", "2e", 0.2649, 0.25, 0.9393], ["O", "2e", 0.9063, 0.25, 0.0458], ["O", "2e", 0.9191, 0.25, 0.683], ["O", "4f", 0.4578, 0.5094, 0.1933]], "relaxed_in": "r²SCAN+U (U = 2.3 eV on Co)", "starting_structure": "a calculated one from the Alexandria database"}, "ground_state": {"method": "r²SCAN+U", "program": "dft", "energy_above_hull_meV_per_atom": 91, "magnetic_order": "antiferromagnetic"}, "notes_on_the_results": {"notes": ["Electrons: 30.6 mₑ along a, 170 along b and 310 normal to the ab plane, with a harmonic mean of 72. Their density-of-states mass, with all bands and valleys, is 22.5 mₑ. At the edge's own wavevector, the next band of its spin lies 0.04 eV higher. Among the states within 0.1 eV of the edge, that vertical distance falls to zero.", "Holes: 29.3 mₑ along a, 49.0 along b and 110 normal to the ab plane, with a harmonic mean of 47.3. Their density-of-states mass, with all bands and valleys, is 24.7 mₑ. At the edge's own wavevector, the next band of its spin lies 0.03 eV lower. Among the states within 0.1 eV of the edge, that vertical distance falls to about 0.01 eV.", "The gap of these bands, 1.88 eV, is well under HSE06's, 3.15, but HSE06 can overstate the gaps of such compounds, so either may be the nearer.", "The magnetic cell is twice as large as the crystal's primitive cell. That folds the bands, so the next band can be the same one, brought from another wavevector.", "A check of the slopes at some points suggests that the interpolation makes the holes about 8% too heavy."], "on_the_method": {"known_error": "We have no test on magnets or on bands as narrow as its electrons' and holes', whose masses depend strongly on the functional and the U, and whose real carriers often hop as small polarons."}}, "run_times": {"this_property": ["r²SCAN+U single point with band energies, 5 runs (28 atoms, 80 k-points, spin-polarised): from 65 s (bands at 2 k-points) to 6.1 min (bands at 320 k-points) on 16 vCPUs (Intel Xeon), summing to 18 min.", "BoltzTraP2, band interpolation and Boltzmann transport (28 atoms, 26 bands, 192 irreducible k-points): 6 s on 4 vCPUs (AMD EPYC).", "Together these used 4.7 vCPU-hours."]}}